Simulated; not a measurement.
{"material": "amorphous SiO₂/largely crystalline HfO₂ with an oxide layer of 75% Sm and 25% Al", "family": "dipole layers between amorphous silica and largely crystalline hafnia", "design": {"dopant": "Sm", "codopant": "Al", "share": 25}, "added_cations_1e14_per_cm2": {"Al": 1.81, "Sm": 5.44}, "method": "Learned potentials made this structure. NEP89 quenched the two films, and PET-MAD relaxed them, and then, with every mass set to 25 u, melted the middle of the stack at 5000 K, held it at 3200 K for 4.5 ps, cooled it to 1400 K in 9 ps and then to 100 K, and relaxed it. r²SCAN in our DFT code at 500 eV (PAW, Γ point, dipole correction) then relaxed it for up to 12 steps, towards 0.12 eV/Å. Atoms tagged 0 stayed where the potentials put them, and those tagged 2 moved as one body. The undoped stacks' and crystalline oxides' values were calculated beforehand in our DFT code, with the same PAW files. A threshold shift is the vacuum step of a blank, which is the same stack with a layer of HfO₂, less this stack's. The learned potential is poor for open 4f shells, so it melted Y in place of Sm, and only the DFT relaxation tells the two apart. There Sm is trivalent, with its 4f electrons held in the core, so their levels are left out of the gap.", "check_against_measurements": "This method missed its check: for six elements, differences between mean shifts were 0.32 V off, where 0.25 was allowed and predicting no change gives 0.44. That supports a large change's direction, and not its size. The other quantities are unchecked. Measured with Al alone, in other stacks: +40 mV for each 10¹⁴/cm² (Suarez-Segovia et al., IEEE Electron Device Letters), and +0.12 V for 0.56 nm of its oxide (Zheng et al., IEEE Transactions on Electron Devices, 2022). No measured shift was compared for Sm.", "limits": "There is no silicon channel, gate metal or fixed charge, and the layer was put at the interface by hand. The potentials have no explicit long-range electrostatics. PET-MAD's energies favour large dipoles more than r²SCAN's do, so it probably exaggerates differences between layers. The slab's free faces can set its gap. The melt's height is fixed by an assumed volume for each oxide, which the added thickness mostly repeats.", "note": "This is one small glass. Its step scatters from glass to glass by 0.6 to 1.2 V, depending on the layer, so only the mean of many is a prediction. A state's shares are as our DFT code divides it among the atoms, and another division would give other shares.", "caution": "Some of these results are doubtful; see the notes after them.", "zero_of_the_shifts": "The blank only adds HfO₂ to HfO₂, which should shift nothing, yet its vacuum step lies 0.26 ± 0.05 V from that of the stack with no layer, for an unknown cause. So the zero of these shifts is unsure by about that much, and those from the blank were mostly more negative than the measured ones.", "threshold_shift_of_all_cells_V": {"mean": -0.41, "standard_error": 0.08, "cells": 128, "mean_from_the_stack_with_no_layer": -0.145}, "r2SCAN": {"vacuum_step_hafnia_less_silica_eV": -1.626, "slab_gap_eV": 3.343, "highest_filled_state_shares": {"Si": 0.04, "O": 0.95, "Hf": 0.0, "Sm": 0.0, "Al": 0.0}, "lowest_empty_state_shares": {"Si": 0.0, "O": 0.5, "Hf": 0.49, "Sm": 0.01, "Al": 0.0}, "threshold_shift_V": 0.465, "largest_force_left_eV_per_angstrom": 0.111, "dopants": {"Al": {"effective_coordination_number": 4.29, "oxygen_bond_angstrom": 1.801, "share_of_its_oxygens_on_Si": 0.33, "share_of_its_oxygens_on_Hf": 0.67}, "Sm": {"effective_coordination_number": 5.47, "oxygen_bond_angstrom": 2.335, "share_of_its_oxygens_on_Si": 0.17, "share_of_its_oxygens_on_Hf": 0.79}}, "Si_O_Si_bridges": 45, "oxygens_on_one_Si": 7, "O_O_bonds": 0}, "structure_from_the_learned_potentials": {"cell_angstrom": [10.5, 10.5, 30.0], "elements": "Si Si O O Si O Si O Si Si O O O O O O Si O O Si O O Si O O O O O Si O O O O Si O O Si Si O O Si O Si Si O O Si Si O O O O O O Si O O O O O O O Si O O Si O Si Si O O Si O O O O O O Hf O Hf O O O Hf O O O O O O O Hf O O Hf O O O Hf O Hf Hf Hf Hf O Hf O Hf Hf O Hf O O O O O Hf O O Hf Hf O O Hf Hf O O O O O O O O O Hf Hf O O O Hf O Hf Hf O Sm Sm Al Sm Sm O O O Al O O Sm O O O O Sm O O", "tags": "01010000111000011101111001001111111001100001110001010110001110011110111022211112211121111122122211112122122121122121211221212111121112221121111211111111111111111111", "positions_angstrom": [[4.026, 0.804, 6.427], [7.875, 3.788, 12.211], [7.85, 9.579, 5.581], [7.54, 6.777, 10.468], [6.425, 9.243, 6.339], [7.815, 1.216, 8.795], [9.622, 6.257, 6.256], [5.628, 2.714, 9.074], [4.655, 8.021, 11.164], [2.738, 2.519, 11.045], [1.173, 5.623, 11.931], [0.784, 2.546, 5.736], [5.471, 4.987, 5.787], [0.204, 5.222, 5.556], [9.85, 6.064, 7.875], [5.318, 7.806, 9.693], [7.004, 2.102, 10.04], [1.952, 9.775, 9.662], [6.724, 6.075, 7.848], [6.31, 6.514, 9.385], [10.357, 4.406, 10.002], [3.57, 3.777, 10.51], [0.363, 4.272, 11.526], [9.876, 7.841, 5.909], [8.093, 5.905, 5.747], [4.624, 9.553, 11.663], [2.8, 4.302, 5.675], [1.184, 4.244, 7.749], [7.272, 6.804, 12.089], [6.029, 1.143, 11.038], [1.611, 6.228, 9.399], [2.112, 1.856, 9.721], [1.123, 3.675, 15.563], [4.728, 4.001, 9.363], [5.422, 5.318, 9.964], [3.598, 0.368, 7.96], [8.024, 10.09, 8.704], [1.705, 6.797, 10.915], [5.653, 7.258, 12.278], [4.524, 2.376, 6.271], [1.084, 0.961, 6.039], [5.212, 10.276, 5.955], [9.383, 9.387, 6.151], [8.744, 0.215, 11.359], [9.589, 3.861, 12.459], [3.599, 1.525, 11.96], [1.238, 4.073, 6.137], [2.177, 0.593, 8.749], [4.113, 4.438, 7.928], [2.061, 9.974, 16.556], [6.049, 7.687, 5.94], [3.19, 7.319, 11.262], [2.629, 0.649, 5.558], [8.108, 9.633, 10.277], [4.96, 0.603, 12.093], [6.734, 9.429, 7.941], [9.28, 9.691, 7.756], [1.032, 0.646, 7.627], [7.268, 3.654, 10.712], [1.424, 3.058, 11.921], [0.602, 7.979, 10.997], [10.432, 10.447, 5.458], [4.257, 4.004, 6.37], [8.429, 1.734, 11.041], [7.486, 5.32, 12.664], [1.037, 9.537, 10.968], [10.326, 0.064, 11.052], [0.467, 5.274, 8.769], [1.469, 9.807, 13.865], [8.387, 0.012, 12.931], [1.86, 9.811, 12.294], [6.55, 6.152, 6.254], [5.507, 9.732, 23.73], [7.973, 8.313, 22.388], [2.957, 9.856, 23.844], [5.11, 9.762, 19.002], [7.938, 7.826, 13.177], [0.016, 0.768, 21.758], [6.663, 6.267, 17.74], [10.48, 9.884, 23.887], [9.809, 1.309, 23.534], [6.923, 6.716, 15.927], [0.199, 8.176, 21.809], [4.049, 2.866, 15.957], [9.576, 4.647, 23.401], [7.861, 6.466, 20.505], [8.647, 2.888, 19.795], [3.217, 3.098, 20.231], [10.203, 9.607, 19.224], [0.016, 5.079, 21.647], [3.068, 6.514, 23.771], [7.997, 4.461, 22.217], [1.503, 10.241, 18.388], [0.572, 2.972, 23.68], [8.442, 6.339, 23.861], [6.728, 9.918, 22.16], [7.532, 8.21, 18.285], [5.354, 2.796, 18.858], [5.358, 5.028, 21.601], [1.346, 6.262, 18.468], [5.536, 1.257, 21.925], [3.844, 8.181, 19.874], [4.212, 8.196, 23.282], [1.902, 2.968, 22.154], [2.959, 8.084, 16.188], [2.725, 8.223, 21.868], [1.613, 9.919, 22.237], [4.04, 6.643, 15.264], [4.264, 1.009, 23.534], [9.21, 0.967, 19.731], [0.157, 4.445, 18.506], [9.634, 7.988, 23.439], [0.382, 6.399, 23.742], [5.034, 6.677, 19.156], [2.802, 4.761, 21.927], [2.756, 1.359, 18.271], [5.789, 1.7, 24.542], [1.604, 2.963, 18.85], [10.103, 6.795, 19.287], [8.659, 2.919, 24.242], [6.938, 6.288, 22.344], [9.163, 4.846, 19.96], [8.047, 0.829, 22.813], [0.728, 2.804, 20.566], [4.331, 4.896, 23.436], [6.518, 9.932, 17.46], [5.281, 8.413, 21.513], [2.52, 9.958, 20.178], [2.486, 8.2, 18.286], [3.488, 2.973, 23.605], [1.632, 6.55, 16.524], [7.96, 0.804, 18.106], [8.051, 4.956, 18.218], [5.56, 6.725, 23.718], [2.742, 1.105, 22.013], [1.695, 6.423, 22.173], [4.453, 4.588, 19.453], [7.883, 10.044, 20.447], [6.02, 4.252, 24.222], [5.246, 4.79, 17.489], [7.193, 1.463, 14.798], [1.705, 0.869, 14.306], [8.781, 8.24, 19.838], [6.849, 2.766, 23.303], [2.768, 8.98, 14.407], [4.261, 1.167, 19.911], [5.817, 7.881, 14.645], [5.496, 2.971, 17.022], [3.684, 0.737, 15.512], [8.863, 2.921, 17.278], [10.494, 9.227, 14.221], [0.163, 1.493, 18.283], [2.735, 4.646, 18.214], [8.735, 9.202, 14.05], [5.339, 0.639, 13.699], [7.319, 2.794, 13.341], [2.983, 4.754, 15.893], [7.043, 3.067, 16.156], [9.111, 1.755, 15.351], [7.504, 9.704, 15.33], [4.858, 9.028, 16.334], [0.266, 2.461, 14.164], [5.742, 1.039, 16.491], [2.471, 6.501, 20.146]]}, "structure_after_r2SCAN": {"cell_angstrom": [10.5, 10.5, 30.0], "elements": "Si Si O O Si O Si O Si Si O O O O O O Si O O Si O O Si O O O O O Si O O O O Si O O Si Si O O Si O Si Si O O Si Si O O O O O O Si O O O O O O O Si O O Si O Si Si O O Si O O O O O O Hf O Hf O O O Hf O O O O O O O Hf O O Hf O O O Hf O Hf Hf Hf Hf O Hf O Hf Hf O Hf O O O O O Hf O O Hf Hf O O Hf Hf O O O O O O O O O Hf Hf O O O Hf O Hf Hf O Sm Sm Al Sm Sm O O O Al O O Sm O O O O Sm O O", "tags": "01010000111000011101111001001111111001100001110001010110001110011110111022211112211121111122122211112122122121122121211221212111121112221121111211111111111111111111", "positions_angstrom": [[4.026, 0.804, 6.427], [7.912, 3.702, 12.211], [7.85, 9.579, 5.581], [7.63, 6.698, 10.345], [6.425, 9.243, 6.339], [7.815, 1.216, 8.795], [9.622, 6.257, 6.256], [5.628, 2.714, 9.074], [4.696, 7.976, 11.103], [2.793, 2.507, 11.013], [1.216, 5.582, 11.931], [0.784, 2.546, 5.736], [5.471, 4.987, 5.787], [0.204, 5.222, 5.556], [9.85, 6.064, 7.875], [5.348, 7.78, 9.626], [7.002, 2.069, 10.031], [1.89, 9.794, 9.665], [6.724, 6.075, 7.848], [6.326, 6.487, 9.352], [10.371, 4.402, 10.008], [3.601, 3.791, 10.521], [0.382, 4.246, 11.526], [9.876, 7.841, 5.909], [8.093, 5.905, 5.747], [4.63, 9.508, 11.562], [2.8, 4.302, 5.675], [1.184, 4.244, 7.749], [7.358, 6.697, 11.941], [6.045, 1.094, 11.003], [1.624, 6.214, 9.39], [2.144, 1.871, 9.695], [0.883, 3.05, 15.479], [4.742, 4.005, 9.355], [5.464, 5.295, 9.975], [3.598, 0.368, 7.96], [8.024, 10.09, 8.704], [1.744, 6.757, 10.909], [5.761, 7.216, 12.144], [4.524, 2.376, 6.271], [1.084, 0.961, 6.039], [5.212, 10.276, 5.955], [9.383, 9.387, 6.151], [8.738, 0.125, 11.378], [9.611, 3.807, 12.433], [3.634, 1.501, 11.937], [1.238, 4.073, 6.137], [2.177, 0.593, 8.749], [4.113, 4.438, 7.928], [2.11, 9.292, 16.457], [6.049, 7.687, 5.94], [3.247, 7.247, 11.222], [2.629, 0.649, 5.558], [8.179, 9.579, 10.247], [4.976, 0.529, 12.05], [6.734, 9.429, 7.941], [9.28, 9.691, 7.756], [1.032, 0.646, 7.627], [7.316, 3.581, 10.705], [1.464, 3.023, 11.878], [0.635, 7.935, 11.013], [10.432, 10.447, 5.458], [4.257, 4.004, 6.37], [8.465, 1.644, 11.058], [7.428, 5.23, 12.614], [1.074, 9.488, 11.015], [10.365, 0.006, 11.312], [0.467, 5.274, 8.769], [1.626, 9.426, 13.835], [8.288, -0.164, 12.914], [2.015, 9.695, 12.273], [6.55, 6.152, 6.254], [5.945, 9.121, 23.622], [8.41, 7.702, 22.28], [3.395, 9.245, 23.735], [5.457, 9.096, 18.806], [8.139, 7.627, 12.998], [0.486, 0.175, 21.686], [7.118, 5.744, 17.78], [10.918, 9.273, 23.778], [10.246, 0.698, 23.425], [7.22, 6.243, 15.965], [0.634, 7.56, 21.706], [4.348, 2.456, 15.972], [10.013, 4.036, 23.292], [8.218, 5.863, 20.364], [8.989, 2.322, 19.669], [3.562, 2.52, 20.108], [10.551, 9.042, 19.151], [0.435, 4.502, 21.537], [3.506, 5.902, 23.663], [8.434, 3.85, 22.108], [1.812, 9.634, 18.321], [1.01, 2.361, 23.572], [8.879, 5.728, 23.753], [7.166, 9.306, 22.052], [7.943, 7.698, 18.225], [5.703, 2.32, 18.79], [5.781, 4.419, 21.509], [1.722, 5.685, 18.399], [5.974, 0.646, 21.816], [4.272, 7.626, 19.737], [4.649, 7.585, 23.174], [2.339, 2.357, 22.046], [3.114, 7.505, 16.03], [3.162, 7.612, 21.759], [2.051, 9.308, 22.129], [4.177, 6.029, 15.12], [4.701, 0.398, 23.426], [9.498, 0.409, 19.512], [0.576, 3.86, 18.46], [10.072, 7.377, 23.33], [0.819, 5.788, 23.634], [5.481, 6.137, 19.153], [3.24, 4.15, 21.819], [3.12, 0.728, 18.052], [6.227, 1.089, 24.434], [1.988, 2.364, 18.774], [10.515, 6.232, 19.249], [9.097, 2.308, 24.134], [7.375, 5.677, 22.236], [9.551, 4.238, 19.871], [8.485, 0.218, 22.704], [1.102, 2.218, 20.484], [4.769, 4.286, 23.328], [6.914, 9.392, 17.24], [5.698, 7.854, 21.403], [2.885, 9.356, 20.07], [2.86, 7.576, 18.174], [3.926, 2.362, 23.497], [1.79, 5.974, 16.439], [8.326, 0.171, 17.939], [8.566, 4.451, 18.075], [5.998, 6.114, 23.61], [3.179, 0.494, 21.905], [2.133, 5.812, 22.065], [4.754, 4.118, 19.359], [8.241, 9.479, 20.334], [6.458, 3.641, 24.114], [5.676, 4.332, 17.516], [7.255, 1.198, 14.656], [1.95, 0.435, 14.403], [9.17, 7.67, 19.774], [7.287, 2.155, 23.194], [2.722, 8.309, 14.238], [4.728, 0.58, 19.78], [6.016, 7.264, 14.579], [5.839, 2.561, 16.993], [3.889, 0.246, 15.678], [9.465, 2.543, 16.935], [10.562, 9.049, 14.031], [0.538, 0.92, 18.177], [3.075, 4.054, 18.024], [8.824, 8.971, 13.932], [5.411, 0.496, 13.63], [7.395, 2.686, 13.335], [2.976, 4.144, 15.618], [7.346, 2.67, 16.077], [9.199, 1.145, 15.105], [7.646, 9.183, 15.275], [4.959, 8.553, 16.125], [0.297, 1.807, 13.8], [6.064, 0.585, 16.489], [2.969, 5.818, 20.015]]}, "notes_on_the_results": {"known_limit": "Where our DFT code holds a lanthanide's 4f shell in the core, it uses pslibrary's PAW files with an added f projector. That projector was set by agreement with VASP, so a repeat in VASP isn't wholly independent. "}, "run_times": ["melt and quench of 2 cells with the learned potential PET-MAD, 64 runs (164 atoms): 2,030 to 4,439 s each on 4 vCPUs (AMD EPYC, Intel Xeon).", "r²SCAN relaxation in our DFT code, 128 runs (164 atoms): 111 to 1,265 s each on 16 vCPUs (AMD EPYC, Intel Xeon).", "HSE06 single point in our DFT code, 4 runs (164 atoms): 467 to 897 s each on 16 vCPUs (AMD EPYC, Intel Xeon)."]}